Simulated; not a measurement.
{"film": "amorphous InGaZnO₄ (cooled at 3 K/ps)", "defect": "an added O₂ molecule", "method": "Plane-wave PAW DFT in our DFT code, at the one k-point (¼, ¼, ¼) and at the film's own fixed lattice. r²SCAN found the structures, with the middle of a smooth cutoff at 330 eV in the searches and then at 540 eV. HSE06, DD-PBE0 and HISS are single points at those structures, at 510 eV. DD-PBE0 has 1/ε∞ = 0.275 of exact exchange, by the film's calculated ε∞, and HISS is a double range-separated hybrid. An even number of electrons was relaxed without spin, and then tested for a lower magnetic state in r²SCAN, but not in the hybrids. \"HSE06, relaxed\" is no single point, but has each structure converged again in HSE06. At each charge DFT relaxed starting structures about the site. Where a first round of those gave a form of the wanted sort, with an even number of electrons, a learned potential proposed more. The lowest form of that sort was taken, which needn't be the lowest in the cell. Where hops were searched, it then settled, step by step, into any lower minimum that it reaches with its charge kept, either over less than 0.2 eV or, if that minimum is no hop away, by a way no higher than its lowest hop. The film wasn't annealed about it. The two added O stay bonded: as a molecule at 0, a superoxide at −1 and a peroxide at −2. Unlike other even forms, the molecule was relaxed with spin, as a triplet, and has to keep at least 1.4 of its spin of 2 on its own atoms. Two separate added O may lie lower, and so may the charge −4, as two oxide ions. The first starts lay within about 3.5 Å of the chosen O, and were followed wherever they relaxed to. No dispersion correction was added, which would lower a molecule's energy in the film. Its turning and rattling are treated as harmonic vibrations, which is crude in a wide void. A formation energy has the Fermi level at the same method's conduction edge, counts O from ½O₂ at rest, and has Kumagai and Oba's correction for a charge's images. A level (q/q′) is the Fermi level at which those charges' lowest forms tie. Unless they say otherwise, levels are counted from the same method's conduction edge in the perfect cell, with its atoms at rest, so a positive one is in the band. The valence edge is that cell's highest filled level, and a level under it means that the holes would rather be in the band. Two charges' forms may lie at different places, and what is calculated from both then includes the energy of that move. A site that has no such form, as one that traps nothing, has no value. Two sites that lead to one form count once. Each quantity is over the sites that have it in all the methods shown, if there are at least four, and a method that lacks over a fifth of its sites isn't shown. Any groups are by the metals about the defect's anion, or for a level or a filling about the O that was taken out.", "film's_making": "The film is modelled by 8 cubic, periodic and stoichiometric cells of 168 atoms, with no surface and no hydrogen of their own. A learned potential cooled each from a melt, at 3 K/ps from 1,900 to 700 K, at no pressure. r²SCAN relaxed the cells to zero pressure, though a cube keeps a shear stress of about 1 GPa, and aged them: it put a vacancy (neutral, and +2) or a proton at each O, or a hydride beside each metal atom, relaxed, undid that and relaxed again, and kept any form that was over 0.04 eV lower with no O–O or metal–metal bond. A wider search can still find lower ones. A sputtered or ALD film isn't made so, and its structure may differ.", "known_errors": {"levels": "At 30 sites of ten such defects in three compositions, r²SCAN's search was repeated with up to twice the starts and other random shakes. Of their 55 forms, 51 kept their energy within 0.05 eV. The other four differed by 0.3 to 0.5 eV (20 to 35% of r²SCAN's mean gap), two each way, so a search can miss a lower form. In cells four times as large, relaxed again in r²SCAN at the lower cutoff and with no new search, 55 formation energies moved by 0.13 eV, and 39 levels by 0.12 (root mean squares; both about 9% of that gap). Those of charged added O, of two holes and of two trapped electrons moved by up to 0.5. At the same structures, 16 r²SCAN levels differed in VASP by 0.04 eV, and 47 formation energies by 0.08 (root mean squares; 3 and 6% of that gap). From each method's conduction edge, 27 two-electron levels of added O, and of N, F or Cl in an O's place, lay on average 0.60 eV higher in r²SCAN than in the RPA with G₀W₀'s edge, and 0.42 higher in HSE06 (20 and 14% of G₀W₀'s gap). DD-PBE0's and HISS's differed from the RPA's by 2 and 4% of it (root mean squares)."}, "lab_check": {"levels": "No energy or level of this defect in an amorphous film was compared with a measurement, so those and their trends with composition are unchecked. We found no sound measured energy of a peroxide of In, Ga or Zn. In crystals, the enthalpies of making Li₂O₂, SrO₂ and BaO₂ from their metals' oxides and O₂ were compared with measured ones, at 298 K and with r²SCAN's harmonic modes. HSE06's were too high by 0.29 eV for each added O (a root mean square; 49% of their size), which misses our bar of 0.2 eV, DD-PBE0's by 49%, HISS's by 41% and r²SCAN's by 27%. HSE06's changes between metals were off by 17% of the measured changes, within our bar of 50%. HSE06's gap of amorphous InGaZnO₄ is 21% under measured ones, and DD-PBE0's and HISS's are 8 to 9% over."}, "density_g/cm³": 5.88, "sites": "8 in 8 cells, each an O that was chosen beside its cell's widest void", "of_which_had_their_hops_searched,_and_so_could_settle_lower": 8, "mean_gap_eV": {"r²SCAN": 1.47, "HSE06": 2.59, "DD-PBE0": 3.54, "HISS": 3.52, "HSE06, relaxed": 2.65}, "sites_with_a_form_from_r²SCAN's_search,_by_charge": {"0": 8, "−1": 8, "−2": 8}, "sites_with_both_even_charges,_by_the_stablest_at_the_conduction_edge": {"r²SCAN": {"−2": 6, "−1": 2}, "HSE06": {"−2": 8}, "DD-PBE0": {"−2": 8}, "HISS": {"−2": 8}, "HSE06, relaxed": {"−2": 8}}, "the level (0/−2) from the conduction edge, in eV": {"sites": 8, "mean": {"r²SCAN": -0.33, "HSE06": -0.54, "DD-PBE0": -0.94, "HISS": -0.98, "HSE06, relaxed": -0.57}, "standard_deviation": {"r²SCAN": 0.16, "HSE06": 0.2, "DD-PBE0": 0.2, "HISS": 0.23, "HSE06, relaxed": 0.2}, "least": {"r²SCAN": -0.52, "HSE06": -0.81, "DD-PBE0": -1.23, "HISS": -1.36, "HSE06, relaxed": -0.84}, "most": {"r²SCAN": -0.07, "HSE06": -0.26, "DD-PBE0": -0.65, "HISS": -0.68, "HSE06, relaxed": -0.28}}, "the level (0/−1) from the conduction edge, in eV": {"sites": 8, "mean": {"r²SCAN": -0.43, "HSE06": -0.65, "DD-PBE0": -1.05, "HISS": -1.1, "HSE06, relaxed": -0.68}, "standard_deviation": {"r²SCAN": 0.18, "HSE06": 0.24, "DD-PBE0": 0.25, "HISS": 0.29, "HSE06, relaxed": 0.23}, "least": {"r²SCAN": -0.7, "HSE06": -0.98, "DD-PBE0": -1.39, "HISS": -1.49, "HSE06, relaxed": -0.99}, "most": {"r²SCAN": -0.17, "HSE06": -0.38, "DD-PBE0": -0.78, "HISS": -0.77, "HSE06, relaxed": -0.41}}, "the level (−1/−2) from the conduction edge, in eV": {"sites": 8, "mean": {"r²SCAN": -0.23, "HSE06": -0.43, "DD-PBE0": -0.83, "HISS": -0.86, "HSE06, relaxed": -0.46}, "standard_deviation": {"r²SCAN": 0.22, "HSE06": 0.23, "DD-PBE0": 0.23, "HISS": 0.25, "HSE06, relaxed": 0.23}, "least": {"r²SCAN": -0.52, "HSE06": -0.75, "DD-PBE0": -1.15, "HISS": -1.22, "HSE06, relaxed": -0.78}, "most": {"r²SCAN": 0.08, "HSE06": -0.13, "DD-PBE0": -0.53, "HISS": -0.53, "HSE06, relaxed": -0.16}}, "the correlation energy U, which is the second electron's level less the first's, in eV": {"sites": 8, "mean": {"r²SCAN": 0.2, "HSE06": 0.22, "DD-PBE0": 0.22, "HISS": 0.24, "HSE06, relaxed": 0.22}, "standard_deviation": {"r²SCAN": 0.23, "HSE06": 0.25, "DD-PBE0": 0.25, "HISS": 0.28, "HSE06, relaxed": 0.24}, "least": {"r²SCAN": -0.25, "HSE06": -0.35, "DD-PBE0": -0.35, "HISS": -0.4, "HSE06, relaxed": -0.31}, "most": {"r²SCAN": 0.45, "HSE06": 0.53, "DD-PBE0": 0.53, "HISS": 0.55, "HSE06, relaxed": 0.5}}, "the formation energy at charge 0, in eV": {"sites": 8, "mean": {"r²SCAN": 0.69, "HSE06": 1.15, "DD-PBE0": 1.12, "HISS": 1.02, "HSE06, relaxed": 1.13}, "standard_deviation": {"r²SCAN": 0.15, "HSE06": 0.2, "DD-PBE0": 0.21, "HISS": 0.25, "HSE06, relaxed": 0.2}, "least": {"r²SCAN": 0.45, "HSE06": 0.8, "DD-PBE0": 0.74, "HISS": 0.51, "HSE06, relaxed": 0.78}, "most": {"r²SCAN": 0.85, "HSE06": 1.37, "DD-PBE0": 1.34, "HISS": 1.26, "HSE06, relaxed": 1.34}}, "the formation energy at charge −1, in eV": {"sites": 8, "mean": {"r²SCAN": 0.26, "HSE06": 0.49, "DD-PBE0": 0.06, "HISS": -0.08, "HSE06, relaxed": 0.45}, "standard_deviation": {"r²SCAN": 0.17, "HSE06": 0.21, "DD-PBE0": 0.21, "HISS": 0.25, "HSE06, relaxed": 0.2}, "least": {"r²SCAN": 0.09, "HSE06": 0.3, "DD-PBE0": -0.12, "HISS": -0.32, "HSE06, relaxed": 0.26}, "most": {"r²SCAN": 0.52, "HSE06": 0.82, "DD-PBE0": 0.4, "HISS": 0.31, "HSE06, relaxed": 0.75}}, "the formation energy at charge −2, in eV": {"sites": 8, "mean": {"r²SCAN": 0.03, "HSE06": 0.06, "DD-PBE0": -0.77, "HISS": -0.94, "HSE06, relaxed": -0.02}, "standard_deviation": {"r²SCAN": 0.28, "HSE06": 0.3, "DD-PBE0": 0.31, "HISS": 0.36, "HSE06, relaxed": 0.31}, "least": {"r²SCAN": -0.28, "HSE06": -0.34, "DD-PBE0": -1.21, "HISS": -1.55, "HSE06, relaxed": -0.44}, "most": {"r²SCAN": 0.54, "HSE06": 0.63, "DD-PBE0": -0.18, "HISS": -0.27, "HSE06, relaxed": 0.56}}}